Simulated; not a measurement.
{"formula": "Ti2Ge", "space_group": "Pnma", "property": "orbital make-up of the electronic states", "method": {"name": "r²SCAN, with Löwdin's projections of the states", "program": "our DFT code", "known_error": "In our tests on 61 crystals, our DFT code and VASP agreed within 0.05 eV on a centre and 1 point on a share nine times in ten, but another choice of orbitals often changes a share by 10 to 60% of itself, and typically moves a centre by 0.1 eV, or by 0.3 for an early metal's d and 0.7 for a metal's p."}, "notes": ["Our DFT code projects the states on free atoms' orbitals, made orthogonal by Löwdin's method, and our own script averages over energy, so counts and shares are approximate.", "A shell's centre is the mean energy of the middle 80% of its filled states, over all its element's atoms, and its marks are the means around their 10% and 90% points. Its count includes its share of the bonds, so a formally empty shell has one too.", "Energies are from the Fermi level, and states are counted down to −17 eV. A shell may have gaps between its marks, so its centre is a mean and needn't be a level. Weight in a distant band can pull a mark far out, and the centre too.", "Densities of states are of both spins, and are converged to about 5%, except beside narrow peaks and in dips. Those at the Fermi level are averaged over about 0.1 eV, so beside a steep edge they take in its tail.", "The rest of the states lies in shells that aren't named, such as most elements' outer s, or in no orbital, as between the atoms. Most metals' empty p shells aren't projected on, so their neighbours' counts and shares take in part of that weight."], "caution": "The crystal's structure or ground state is in some doubt; see the notes after the results.", "structure": {"cell": {"a": 5.416, "b": 4.279, "c": 8.23}, "sites": [["Ti", "4c", 0.1069, 0.25, 0.1929], ["Ti", "4c", 0.1547, 0.25, 0.5379], ["Ge", "4c", 0.184, 0.25, 0.864]], "relaxed_in": "r²SCAN", "starting_structure": "a calculated one from the Open Quantum Materials Database"}, "values": {"filled_shells": {"Ti 3d": {"electrons_per_atom": 3.0, "centre_eV": -1.46, "lower_mark_eV": -4.3, "upper_mark_eV": -0.2}, "Ge 4s": {"electrons_per_atom": 1.4, "centre_eV": -9.18, "lower_mark_eV": -10.3, "upper_mark_eV": -6.4}, "Ge 4p": {"electrons_per_atom": 3.2, "centre_eV": -3.15, "lower_mark_eV": -5.0, "upper_mark_eV": -1.4}}, "states_at_the_fermi_level_per_eV_per_atom": 0.63, "mean_states_per_eV_per_atom_in_ranges_from_the_fermi_level": {"−1.5 to 0 eV": 0.93, "−0.3 to 0 eV": 0.96, "0 to 0.3 eV": 0.53, "0 to 1.5 eV": 0.76}, "shares_at_the_fermi_level_percent": {"Ti 3d": 88, "Ge 4p": 6, "the rest": 6}, "states_at_the_fermi_level_per_eV_per_atom_of_its_element": {"Ti 3d": 0.83, "Ge 4s": 0.008, "Ge 4p": 0.11}}, "ground_state": {"method": "r²SCAN", "program": "our DFT code", "energy_above_hull_meV_per_atom": 68, "magnetic_order": "antiferromagnetic", "kind_of_order_is_decided_in_this_method": false}, "notes_on_the_results": {"notes": ["Within 1.5 eV of the Fermi level the density of states, per eV and atom and averaged over about 0.1 eV, is highest (1.21) at the upper end of that range. Within 1.5 eV of the Fermi level it is lowest (0.46) at +0.65 eV.", "The remaining notes are on the crystal's structure and ground state.", "The crystal lies 68 meV per atom above another structure of this formula, one from Alexandria in space group P-62m.", "The magnetic order is undecided, since the lowest states are too close to rank with confidence. DFT often gives a metal weak moments that the real one lacks, so this one's may not be real."]}, "run_times": {"this_property": ["Our DFT code, r²SCAN single point with density of states (12 atoms, 280 k-points, 1,440-point k-mesh for the density of states, spin-polarised): 2.4 min on 16 vCPUs (AMD EPYC)."]}}